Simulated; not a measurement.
{"formula": "NiGeS", "space_group": "Pca2_1", "property": "second-order optical susceptibility", "method": {"name": "r²SCAN perturbation theory to third order, for the electrons at low frequency with the ions held", "program": "The DFT code, with our own scripts for the figures over directions", "known_error": "The error of these figures isn't known, since our tests against measurement counted no such run."}, "notes": ["The response has local fields but no excitons, and keeps r²SCAN's own gap, which is about 0.2 eV on its k-mesh, though a mesh can miss the band edges."], "caution": "Some of these results are doubtful; see the notes after them.", "values": {"powder_d_pm_per_V": null, "largest_d_with_pump_and_harmonic_polarised_alike_pm_per_V": null}, "structure": {"cell": {"a": 5.618, "b": 5.65, "c": 5.594}, "sites": [["Ni", "4a", 0.0058, 0.2372, 0], ["Ge", "4a", 0.1181, 0.628, 0.1143], ["S", "4a", 0.12, 0.1309, 0.3779]], "relaxed_in": "r²SCAN", "starting_structure": "a calculated one, made by putting other elements into a structure from the Materials Project or the Crystallography Open Database and relaxing it with the learned potential PET-OMat"}, "ground_state": {"method": "r²SCAN", "program": "dft", "energy_above_hull_meV_per_atom": 11, "magnetic_order": "none"}, "notes_on_the_results": {"notes": ["This run failed a check, so its figures are only in these notes, as calculated, and aren't given as values. In r²SCAN the gap is only 0.19 eV, under our limit of 0.3 eV, below which a response of third order may be far off. In r²SCAN the least direct gap is only 0.30 eV, under our limit of 0.7 eV, below which a response of third order depends strongly on the gap, and may not be converged.", "d = χ⁽²⁾/2 in pm/V, with x, y and z along a, b and c: d₃₃ = +245, d₃₂ = +89.4, d₃₁ = −24.2, and symmetry gives the rest.", "Kurtz and Perry's root mean square over orientations, as for a powder, is 127 pm/V. With the pump and its harmonic polarised alike, d reaches 245 pm/V, along c.", "The electrons' refractive index at low frequency is 5.090 for light polarised along a, 4.962 along b and 5.071 along c. Miller's ratio, the powder's d over the cube of the mean susceptibility of 24.4, is 0.009 pm/V. The run bounds its own numerical error at 3.72 pm/V in an entry of d.", "The remaining notes are on the crystal's structure and ground state.", "The crystal lies 11 meV per atom above another structure of this formula, one from our own calculations in space group Pmn2_1.", "In r²SCAN, a gap as narrow as this crystal's is often half the real one, or less."]}, "run_times": {"this_property": ["r²SCAN DFPT Raman tensors and χ⁽²⁾ with their ground state (12 atoms, 4×4×4 k-mesh, 8×8×8 k-mesh for the density and further k-points of its own for the field's response): 16 min on 16 vCPUs (AMD EPYC)."]}}